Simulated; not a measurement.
{"formula": "InAlSe2", "space_group": "C2/c", "property": "Seebeck coefficient against doping and temperature", "of": {"carriers": "holes"}, "method": {"name": "Boltzmann equation at a constant relaxation time, on r²SCAN's bands with spin–orbit coupling and without rVV10", "program": "The DFT code and BoltzTraP2 26.3.1", "known_error": "In our tests on 18 doped crystals with gaps under 1 eV in r²SCAN, it missed 76 measured coefficients by 24 μV/K in the median, and nine in ten by under 100."}, "notes": ["BoltzTraP2 interpolated the bands from 401 k-points that symmetry leaves distinct, and misses further points near the edges by about 1 meV.", "The undoped values hang on the gap, and the coefficient above all on the assumption that electrons and holes have the same relaxation time. At 300 K they hold only for a perfect crystal, since a real one's defects can outnumber so few carriers.", "Each mass is that of one parabolic band with as many holes and the same conductivity or Seebeck coefficient. Those are of the holes alone, and count the undoped crystal's own among them.", "The values without an axis are for grains of all orientations side by side. In so low a symmetry the axes are the conductivity's principal ones, which are found anew at each doping and temperature.", "While one sign of carrier conducts, the coefficient depends on how the relaxation time changes with energy, and not on its length. The second set of values has scattering in proportion to the density of states, which in doped crystals missed measurements by more, nearly always falling short, and sometimes had the wrong sign.", "The highest power factor is sought among the dopings of 10¹⁷ to 10²¹ per cm³ that give the coefficient the carriers' own sign, and leave the Fermi level within 0.5 eV of the gap.", "Doping only moves the Fermi level in the static crystal's bands, which is crude at 10²¹ per cm³. Phonon drag and polarons are left out, and whether the crystal can be so doped or so heated isn't calculated."], "caution": "Some of these results are doubtful; see the notes after them.", "structure": {"cell": {"a": 10.271, "b": 8.304, "c": 6.141, "beta": 126.98}, "sites": [["In", "4e", 0, 0.0572, 0.25], ["Al", "4e", 0, 0.5076, 0.25], ["Se", "8f", 0.1588, 0.3426, 0.6525]], "relaxed_in": "r²SCAN+rVV10", "starting_structure": "a calculated one from the Alexandria database"}, "values": {"net_doping_per_cm3": [1e+18, 1e+19, 1e+20, 1e+21], "seebeck_coefficient_microvolt_per_K": {"300 K": [452, 259, 98, 31], "600 K": [187, 343, 171, 61], "900 K": [-41, 221, 222, 87]}, "seebeck_coefficient_with_scattering_by_density_of_states_microvolt_per_K": {"300 K": [396, 207, 60, 2], "600 K": [-142, 261, 114, 7], "900 K": [-212, -44, 145, 17]}, "seebeck_coefficient_by_axis_microvolt_per_K": {"best conducting": {"300 K": [453, 259, 99, 34], "600 K": [-10, 350, 173, 65], "900 K": [-232, 290, 227, 91]}, "second": {"300 K": [452, 258, 98, 30], "600 K": [256, 348, 170, 55], "900 K": [143, 313, 220, 77]}, "third": {"300 K": [451, 258, 98, 26], "600 K": [347, 325, 168, 62], "900 K": [143, 37, 215, 95]}}, "conductivity_over_relaxation_time_1e18_per_ohm_m_s": {"300 K": [0.063, 0.63, 5.9, 43], "600 K": [0.12, 0.59, 5.6, 42], "900 K": [0.65, 0.79, 5.2, 39]}, "conductivity_over_relaxation_time_by_axis_1e18_per_ohm_m_s": {"best conducting": {"300 K": [0.076, 0.75, 7.2, 55], "600 K": [0.13, 0.72, 6.8, 54], "900 K": [0.96, 0.86, 6.4, 51]}, "second": {"300 K": [0.072, 0.72, 6.8, 49], "600 K": [0.11, 0.67, 6.4, 47], "900 K": [0.52, 0.79, 5.9, 43]}, "third": {"300 K": [0.041, 0.41, 3.9, 26], "600 K": [0.11, 0.39, 3.6, 25], "900 K": [0.48, 0.72, 3.3, 25]}}, "undoped_seebeck_coefficient_microvolt_per_K": {"300 K": -178, "600 K": -97, "900 K": -78}, "undoped_seebeck_coefficient_with_scattering_by_density_of_states_microvolt_per_K": {"300 K": -521, "600 K": -295, "900 K": -220}, "undoped_seebeck_coefficient_by_axis_microvolt_per_K": {"best conducting": {"300 K": -502, "600 K": -307, "900 K": -250}, "second": {"300 K": 119, "600 K": 108, "900 K": 106}, "third": {"300 K": 158, "600 K": 121, "900 K": 105}}, "undoped_conductivity_over_relaxation_time_1e18_per_ohm_m_s": {"300 K": 0.0012, "600 K": 0.11, "900 K": 0.67}, "undoped_conductivity_over_relaxation_time_by_axis_1e18_per_ohm_m_s": {"best conducting": {"300 K": 0.0017, "600 K": 0.17, "900 K": 1.0}, "second": {"300 K": 0.00092, "600 K": 0.088, "900 K": 0.51}, "third": {"300 K": 0.00085, "600 K": 0.082, "900 K": 0.47}}, "undoped_carriers_of_each_sign_per_cm3": {"300 K": 6500000000000000.0, "600 K": 6.7e+17, "900 K": 4.3e+18}, "fermi_level_below_the_valence_band_top_eV": {"300 K": [-0.07, -0.01, 0.1, 0.38], "600 K": [-0.18, -0.08, 0.07, 0.37], "900 K": [-0.23, -0.16, 0.03, 0.34]}, "conductivity_mass_in_electron_masses": {"300 K": [0.45, 0.45, 0.47, 0.65], "600 K": [0.48, 0.48, 0.5, 0.67], "900 K": [0.52, 0.52, 0.54, 0.72]}, "seebeck_mass_in_electron_masses": {"300 K": [0.73, 0.73, 0.76, 1.0], "600 K": [0.77, 0.77, 0.8, 1.0], "900 K": [0.82, 0.83, 0.85, 1.0]}, "highest_power_factor_over_relaxation_time_1e10_W_per_m_K2_s": {"300 K": 5.9, "600 K": 17, "900 K": 32}, "doping_at_that_power_factor_per_cm3": {"300 K": 6e+19, "600 K": 2e+20, "900 K": 4e+20}, "seebeck_coefficient_at_that_power_factor_microvolt_per_K": {"300 K": 129, "600 K": 122, "900 K": 126}, "gap_of_these_bands_eV": 0.37}, "ground_state": {"method": "r²SCAN+rVV10", "program": "dft", "energy_above_hull_meV_per_atom": 43, "magnetic_order": "none"}, "notes_on_the_results": {"notes": ["The undoped crystal's own electrons and holes change the coefficient by 10 μV/K or more up to 10¹⁸ per cm³ at 600 K and up to 10¹⁹ at 900 K, and the second set's often at heavier doping and lower temperature too. Those values, of which some even have their sign reversed, hang on the gap, and on giving electrons and holes the same relaxation time. r²SCAN usually makes a gap too narrow. HSE06 gives these bands a gap of 0.56 eV.", "The bands have a gap of 0.37 eV, against a gap of 0.38 eV without spin–orbit coupling.", "Within 0.3 eV of their top, the valence bands have maxima at a point near k = (0.43, 0, −0.44) (2 valleys). Here k is in the reciprocal axes of the conventional cell. Valleys with a barrier of under 15 meV between them count as one.", "The remaining notes are on the crystal's structure and ground state.", "The crystal lies 43 meV per atom above another structure of this formula, one from OQMD in space group I4/mcm.", "In r²SCAN+rVV10, a gap as narrow as this crystal's is often half the real one, or less."]}, "run_times": {"this_property": ["r²SCAN single point, 2 runs (8 atoms): 7 s (45 k-points) and 14 s (192 k-points) on 4 vCPUs (AMD EPYC).", "r²SCAN single point with band energies (8 atoms, 108 k-points, bands at 186 k-points): 8 s on 16 vCPUs (AMD EPYC).", "r²SCAN single point with band energies (8 atoms, 108 k-points, bands at 15 k-points): 9 s on 4 vCPUs (AMD EPYC).", "r²SCAN+SOC single point with band energies, 4 runs (8 atoms, 100 k-points): from 5 s (bands at 19 k-points) to 44 s (bands at 207 k-points) on 16 vCPUs, summing to 96 s.", "BoltzTraP2, band interpolation and Boltzmann transport (8 atoms, 3 bands, 401 irreducible k-points): 11 s on 4 vCPUs (AMD EPYC).", "BoltzTraP2, band interpolation and search for valleys (8 atoms, 3 bands, 401 irreducible k-points): 9 s on 4 vCPUs (AMD EPYC).", "Together these used 31 vCPU-minutes."]}}